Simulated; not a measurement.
{"material": "Sn(100) on CaSnO₃(001) (orthorhombic perovskite structure)", "family": "metal films on oxides and halides", "design": {"metal": "Sn(100)", "substrate": "CaSnO3(001)"}, "interface": "Sn(100) on CaSnO₃(001) (orthorhombic perovskite structure)", "metal_structure": "β-tin", "model": "A clean film on a clean face, at 0 K. It is strained to a common cell with at least six of its atoms to a layer, and never to a smaller one or a multiple of that, even where the two lattices match, so it usually meets the face at many different sites. The work of adhesion is the work to part them, or twice the metal's surface energy if that is less. The contact angle follows from it by the Young–Dupré equation.", "method": "r²SCAN+rVV10 with PAW at 450 eV, in the DFT code. The learned potential PET-MAD searched for the face's reconstruction and the film's placing, and DFT relaxed the lowest that it found, with the ceramic's lower half held and the film's outer layers rigid. There is no dipole correction. Each material's crystal and surface energy, and an insulator's band edges, were calculated once beforehand, and aren't among this design's timed runs.", "check_against_measurements": {"summary": "The work of adhesion was compared with published wetting, mostly read at second hand (Harding 1970, Ogino 1973, Li 1992, Gladkikh 2015, and others). Nearly all is of liquid drops, whose works were divided by 0.78, the median ratio of the liquids' measured tensions to the calculated surface energies. On 46 pairs, changes were 0.73 J/m² off, against 0.84 for predicting none, but changes of substrate alone were no better than predicting none, and Fe, Co and Ni on silica came out about 1 J/m² too low. So the least change is supported only for a change of metal. A single contact angle, fitted to all pairs, does better, at 0.60. Pairs that reacted in the laboratory were left out, though some are allowed here, such as Ti on MgO. The angle was not scored, and the height and the barrier are unchecked. Three pairs that were found later, on Y₂O₃ and BaTiO₃, were missed by 0.4 to 0.6 J/m², and leave those figures nearly as they are. Only 16 of the listed crystals were compared, so the rest are unchecked, as are films of Sb, Bi and compounds.", "properties": {"work of adhesion": {"bar": "missed, with an error in a change of 0.73 J/m² where at most 0.45 was allowed, and 73% of signs right where 80% were needed", "least_change_taken_as_resolved": "0.8 J/m²"}}, "failed": {"a work of adhesion's change between two substrates": "an error in a change of 0.68 J/m², against a bar of 0.45 and 0.60 for predicting no change"}}, "warnings": ["A barrier below about 1 eV may be no barrier at all, since r²SCAN's Fermi level stops near its own conduction edge, which lies up to 0.8 eV below HSE06's."], "work_of_adhesion_J_per_m2": 1.05, "work_to_part_J_per_m2": 1.05, "work_to_part_before_sides_relax_J_per_m2": 1.76, "work_to_part_by_PET_MAD_J_per_m2": 0.79, "given_back_as_sides_relax_J_per_m2": {"film": 0.09, "ceramic": 0.63}, "contact_angle_degrees": 39, "metal_surface_energy_J_per_m2": 0.59, "ceramic_surface_energy_mean_of_both_faces_J_per_m2": 1.63, "first_layer_above_highest_ceramic_atom_angstrom": 2.0, "first_layer_to_nearest_ceramic_atom": {"Sn–O": {"least_angstrom": 2.12, "mean_angstrom": 2.79, "film_atoms": 10, "film_atoms_near_the_least": 5, "near_means_within_angstrom": 0.35}, "Sn–Ca": {"least_angstrom": 3.4, "mean_angstrom": 3.64, "film_atoms": 10, "film_atoms_near_the_least": 7, "near_means_within_angstrom": 0.35}, "Sn–Sn": {"least_angstrom": 3.06, "mean_angstrom": 3.49, "film_atoms": 10, "film_atoms_near_the_least": 4, "near_means_within_angstrom": 0.35}}, "in_the_top_angstrom_of_a_cell_of_the_bare_face": "3 O, 2 Ca and 2 Sn", "area_angstrom2": 89.2, "film_principal_strains": [-0.0022, -0.0335], "angle_as_laid_between_film_shortest_in_plane_bond_and_face_shortest_repeat_degrees": 15.5, "k_mesh": [5, 2, 1], "electron_barrier_with_HSE06_edges_eV": 0.74, "ceramic_HSE06_gap_on_its_mesh_eV": 4.28, "barrier_range_over_the_middle_atoms_eV": 0.55, "barrier_definition": "The bulk's HSE06 conduction edge, lined up on the electrostatic potential at the slab's middle atoms, less the slab's r²SCAN+rVV10 Fermi level. The range is the span of those atoms' line-ups. That span is between single sites of a thin, relaxed slab, and isn't the mean's error. In 173 test designs the innermost atoms alone moved the mean by at most about 0.25 eV.", "bulk_HSE06_and_r2SCAN_edges_seconds_on_16_CPUs": 194, "crystals": ["CaSnO₃ is indexed in Pnma, with a = 5.670 Å, b = 7.870 Å, c = 5.498 Å, as DFT relaxed it. It started from the Crystallography Open Database's entry 9015404, which PET-MAD relaxed first."], "structure_relaxed_by_PET_MAD": {"cell_angstrom": [[5.67, 0.0, 0.0], [0.0, 15.74, 0.0], [0.0, 0.0, 32.22]], "elements": ["O", "O", "O", "O", "O", "O", "Ca", "Ca", "Sn", "Sn", "Sn", "Sn", "Ca", "Ca", "O", "O", "O", "O", "O", "O", "O", "O", "O", "O", "O", "O", "Ca", "Ca", "Sn", "Sn", "Sn", "Sn", "Ca", "Ca", "O", "O", "O", "O", "O", "O", "O", "O", "O", "O", "O", "O", "Ca", "Ca", "Sn", "Sn", "Sn", "Sn", "Ca", "Ca", "O", "O", "O", "O", "O", "O", "O", "O", "O", "O", "O", "O", "Ca", "Ca", "Sn", "Sn", "Sn", "Sn", "Ca", "Ca", "O", "O", "O", "O", "O", "O", "Sn", "Sn", "Sn", "Sn", "Sn", "Sn", "Sn", "Sn", "Sn", "Sn", "Sn", "Sn", "Sn", "Sn", "Sn", "Sn", "Sn", "Sn", "Sn", "Sn", "Sn", "Sn", "Sn", "Sn", "Sn", "Sn", "Sn", "Sn", "Sn", "Sn", "Sn", "Sn", "Sn", "Sn", "Sn", "Sn", "Sn", "Sn", "Sn", "Sn"], "positions_angstrom": [[4.706, 3.852, 5.5], [4.706, 11.722, 5.5], [4.706, 0.076, 5.5], [4.706, 7.945, 5.5], [2.537, 5.898, 5.722], [2.537, 13.768, 5.722], [0.12, 1.964, 6.239], [0.12, 9.834, 6.239], [3.008, 15.654, 6.45], [3.008, 7.784, 6.45], [3.008, 4.014, 6.45], [3.008, 11.884, 6.45], [0.145, 5.899, 5.983], [0.145, 13.769, 5.983], [2.511, 1.964, 6.548], [2.511, 9.834, 6.548], [1.186, 4.284, 7.424], [1.186, 12.154, 7.424], [1.186, 7.514, 7.425], [1.186, 15.384, 7.425], [3.879, 4.288, 8.237], [3.879, 12.158, 8.237], [3.878, 7.512, 8.238], [3.878, 15.382, 8.238], [5.418, 1.965, 8.521], [5.418, 9.835, 8.521], [2.519, 5.899, 9.153], [2.519, 13.769, 9.153], [0.018, 0.006, 9.113], [0.018, 7.876, 9.113], [0.017, 3.926, 9.112], [0.017, 11.796, 9.112], [3.108, 1.966, 9.19], [3.108, 9.836, 9.19], [0.235, 5.901, 9.661], [0.235, 13.771, 9.661], [1.697, 3.507, 10.229], [1.697, 11.377, 10.229], [1.697, 0.428, 10.229], [1.697, 8.298, 10.229], [4.573, 3.523, 10.857], [4.584, 11.396, 10.846], [4.584, 0.409, 10.845], [4.568, 8.287, 10.847], [3.078, 5.899, 11.405], [3.069, 13.772, 11.401], [0.292, 1.988, 11.84], [0.291, 9.814, 11.84], [2.86, 0.009, 11.878], [2.866, 7.876, 11.907], [2.864, 3.927, 11.912], [2.858, 11.793, 11.883], [5.439, 5.898, 11.954], [5.43, 13.764, 11.925], [2.608, 1.955, 12.451], [2.608, 9.848, 12.46], [1.157, 4.303, 13.0], [1.178, 12.283, 13.073], [1.166, 7.479, 12.995], [1.174, 15.273, 13.062], [3.996, 4.304, 13.662], [4.035, 12.151, 13.568], [4.019, 7.482, 13.626], [4.024, 15.406, 13.576], [5.437, 1.962, 14.181], [5.449, 9.839, 14.17], [2.663, 5.929, 14.633], [2.717, 13.769, 14.509], [0.061, 15.74, 14.731], [0.086, 7.869, 14.715], [0.085, 3.933, 14.722], [0.058, 11.803, 14.745], [3.082, 1.836, 14.629], [3.098, 9.972, 14.64], [6.092, 5.894, 15.196], [5.294, 13.794, 15.465], [1.806, 3.377, 15.72], [1.925, 11.813, 15.666], [1.902, -0.016, 15.685], [1.864, 8.362, 15.659], [4.618, 7.617, 17.595], [4.829, 10.79, 17.625], [4.945, 13.864, 17.664], [4.743, 16.982, 17.621], [4.527, 20.197, 17.597], [1.812, 8.727, 17.72], [2.013, 11.96, 17.76], [2.036, 15.281, 17.746], [1.804, 18.494, 17.724], [1.628, 21.485, 18.111], [1.924, 6.358, 20.923], [1.929, 9.474, 20.892], [1.93, 12.636, 20.88], [1.918, 15.769, 20.874], [1.874, 18.891, 20.891], [4.742, 7.461, 20.679], [4.769, 10.603, 20.647], [4.762, 13.73, 20.851], [4.752, 16.854, 20.611], [4.7, 20.014, 20.648], [4.742, 7.964, 23.787], [4.742, 11.112, 23.787], [4.742, 14.26, 23.787], [4.742, 17.408, 23.787], [4.742, 20.556, 23.787], [1.907, 8.751, 23.787], [1.907, 11.899, 23.787], [1.907, 15.047, 23.787], [1.907, 18.195, 23.787], [1.907, 21.343, 23.787], [1.907, 6.39, 26.72], [1.907, 9.538, 26.72], [1.907, 12.686, 26.72], [1.907, 15.834, 26.72], [1.907, 18.982, 26.72], [4.742, 7.177, 26.72], [4.742, 10.325, 26.72], [4.742, 13.473, 26.72], [4.742, 16.621, 26.72], [4.742, 19.769, 26.72]]}, "structure_relaxed_by_DFT": {"cell_angstrom": [[5.67, 0.0, 0.0], [0.0, 15.74, 0.0], [0.0, 0.0, 32.22]], "elements": ["O", "O", "O", "O", "O", "O", "Ca", "Ca", "Sn", "Sn", "Sn", "Sn", "Ca", "Ca", "O", "O", "O", "O", "O", "O", "O", "O", "O", "O", "O", "O", "Ca", "Ca", "Sn", "Sn", "Sn", "Sn", "Ca", "Ca", "O", "O", "O", "O", "O", "O", "O", "O", "O", "O", "O", "O", "Ca", "Ca", "Sn", "Sn", "Sn", "Sn", "Ca", "Ca", "O", "O", "O", "O", "O", "O", "O", "O", "O", "O", "O", "O", "Ca", "Ca", "Sn", "Sn", "Sn", "Sn", "Ca", "Ca", "O", "O", "O", "O", "O", "O", "Sn", "Sn", "Sn", "Sn", "Sn", "Sn", "Sn", "Sn", "Sn", "Sn", "Sn", "Sn", "Sn", "Sn", "Sn", "Sn", "Sn", "Sn", "Sn", "Sn", "Sn", "Sn", "Sn", "Sn", "Sn", "Sn", "Sn", "Sn", "Sn", "Sn", "Sn", "Sn", "Sn", "Sn", "Sn", "Sn", "Sn", "Sn", "Sn", "Sn"], "positions_angstrom": [[4.706, 3.852, 5.5], [4.706, 11.722, 5.5], [4.706, 0.076, 5.5], [4.706, 7.945, 5.5], [2.537, 5.898, 5.722], [2.537, 13.768, 5.722], [0.12, 1.964, 6.239], [0.12, 9.834, 6.239], [3.008, 15.654, 6.45], [3.008, 7.784, 6.45], [3.008, 4.014, 6.45], [3.008, 11.884, 6.45], [0.145, 5.899, 5.983], [0.145, 13.769, 5.983], [2.511, 1.964, 6.548], [2.511, 9.834, 6.548], [1.186, 4.284, 7.424], [1.186, 12.154, 7.424], [1.186, 7.514, 7.425], [1.186, 15.384, 7.425], [3.879, 4.288, 8.237], [3.879, 12.158, 8.237], [3.878, 7.512, 8.238], [3.878, 15.382, 8.238], [5.418, 1.965, 8.521], [5.418, 9.835, 8.521], [2.519, 5.899, 9.153], [2.519, 13.769, 9.153], [0.018, 0.006, 9.113], [0.018, 7.876, 9.113], [0.017, 3.926, 9.112], [0.017, 11.796, 9.112], [3.108, 1.966, 9.19], [3.108, 9.836, 9.19], [0.235, 5.901, 9.661], [0.235, 13.771, 9.661], [1.697, 3.507, 10.229], [1.697, 11.377, 10.229], [1.697, 0.428, 10.229], [1.697, 8.298, 10.229], [4.556, 3.496, 10.819], [4.577, 11.379, 10.816], [4.579, 0.423, 10.818], [4.554, 8.312, 10.807], [3.092, 5.894, 11.369], [3.088, 13.771, 11.36], [0.31, 1.998, 11.835], [0.309, 9.804, 11.835], [2.87, -0.001, 11.873], [2.877, 7.871, 11.899], [2.872, 3.928, 11.91], [2.867, 11.798, 11.88], [5.435, 5.894, 12.003], [5.422, 13.761, 11.95], [2.626, 1.946, 12.425], [2.629, 9.849, 12.439], [1.141, 4.244, 12.945], [1.196, 12.283, 13.038], [1.165, 7.508, 12.942], [1.192, 15.274, 13.028], [4.006, 4.316, 13.623], [4.061, 12.167, 13.525], [4.052, 7.454, 13.562], [4.042, 15.388, 13.544], [5.45, 1.948, 14.146], [5.48, 9.842, 14.124], [2.708, 5.952, 14.677], [2.755, 13.758, 14.535], [0.092, 15.735, 14.706], [0.113, 7.871, 14.698], [0.107, 3.917, 14.708], [0.086, 11.8, 14.725], [3.111, 1.822, 14.603], [3.139, 9.959, 14.622], [6.129, 5.882, 15.061], [5.339, 13.796, 15.384], [1.843, 3.356, 15.697], [1.964, 11.786, 15.617], [1.927, -0.012, 15.666], [1.946, 8.293, 15.594], [4.716, 7.758, 17.561], [4.829, 10.904, 17.611], [4.938, 13.941, 17.665], [4.734, 17.074, 17.6], [4.617, 20.344, 17.559], [1.892, 8.608, 17.69], [2.008, 11.794, 17.743], [2.058, 15.094, 17.728], [1.841, 18.32, 17.669], [1.75, 21.338, 18.136], [1.922, 6.471, 20.864], [1.928, 9.578, 20.792], [1.918, 12.743, 20.761], [1.89, 15.848, 20.743], [1.863, 18.981, 20.765], [4.752, 7.406, 20.584], [4.76, 10.546, 20.586], [4.747, 13.674, 20.733], [4.719, 16.788, 20.543], [4.692, 19.963, 20.555], [4.734, 7.968, 23.696], [4.734, 11.116, 23.696], [4.734, 14.264, 23.696], [4.734, 17.412, 23.696], [4.734, 20.56, 23.696], [1.899, 8.755, 23.696], [1.899, 11.903, 23.696], [1.899, 15.051, 23.696], [1.899, 18.199, 23.696], [1.899, 21.347, 23.696], [1.899, 6.394, 26.63], [1.899, 9.542, 26.63], [1.899, 12.69, 26.63], [1.899, 15.838, 26.63], [1.899, 18.986, 26.63], [4.735, 7.181, 26.63], [4.735, 10.329, 26.63], [4.735, 13.477, 26.63], [4.735, 16.625, 26.63], [4.735, 19.773, 26.63]]}, "run_times": ["search of a film's placings with PET-MAD (120 atoms): 130 s on 16 vCPUs (AMD EPYC).", "r²SCAN+rVV10 relaxation of a slab, 5 runs (40 to 120 atoms): 67 to 1,453 s each on 16 vCPUs (AMD EPYC, Intel Xeon).", "r²SCAN+rVV10 levels of a slab (120 atoms): 80 s on 16 vCPUs (AMD EPYC)."]}